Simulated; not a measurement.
{"formula": "RbCu2(CN)3·H2O", "space_group": "P2_1/c", "property": "relaxed structure and formation energy", "method": {"name": "r²SCAN+rVV10", "program": "dft", "known_error": "On molecular and organic crystals with hydrogen in our tests, none with a Hubbard U, it put 14 formation energies 0.1 eV per atom below their measured enthalpies, and made volumes 5% too small, on average. Its competing phases and elements may have used any of our builds. Put on one zero, their energies agreed within 0.13 meV per atom in nine of ten, but about one magnetic run in fifty ended in another state."}, "notes": ["The hull is built from a list of measured and predicted phases of these elements, in the same method. Most of those were relaxed by a learned potential and then loosely by DFT, which in a few left the potential's cell as it was.", "In our tests the cohesive energies of 22 transition metals missed by 0.4 eV per atom on average, and a compound carries its elements' errors in proportion.", "A label such as Cu1 counts that element's sites, in the structure's order.", "Our list of phases has no other structure of this formula, so none was compared.", "r²SCAN+rVV10 puts Cu's and Ag's filled d levels too high, so such a compound's gap is typically 0.6 to 1.1 eV too narrow, and can close."], "structure": {"cell": {"a": 12.065, "b": 8.374, "c": 6.96, "beta": 94.16}, "sites": [["Rb", "4e", 0.1981, 0.053, 0.1266], ["Cu", "4e", 0.056, 0.6052, 0.1028], ["Cu", "4e", 0.4043, 0.7282, 0.3293], ["C", "4e", 0.0334, 0.0912, 0.7178], ["C", "4e", 0.278, 0.7143, 0.953], ["C", "4e", 0.4662, 0.5317, 0.2715], ["O", "4e", 0.3291, 0.2175, 0.4306], ["N", "4e", 0.0196, 0.206, 0.8098], ["N", "4e", 0.1939, 0.6753, 0.0121], ["N", "4e", 0.4915, 0.5893, 0.7641], ["H", "4e", 0.3687, 0.1373, 0.5086], ["H", "4e", 0.3881, 0.2248, 0.8729]], "relaxed_in": "r²SCAN+rVV10", "before_relaxation": {"source": "a measured one from the Crystallography Open Database", "space_group": "P2_1/c", "cell": {"a": 12.021, "b": 8.396, "c": 7.483, "beta": 95.85}, "sites": [["Rb", "4e", 0.2006, 0.0592, 0.1413], ["Cu", "4e", 0.0679, 0.6071, 0.1223], ["Cu", "4e", 0.398, 0.7153, 0.3186], ["C", "4e", 0.0405, 0.0895, 0.7346], ["C", "4e", 0.2721, 0.7265, 0.941], ["C", "4e", 0.4687, 0.5203, 0.2705], ["O", "4e", 0.3293, 0.2216, 0.4405], ["N", "4e", 0.0215, 0.2036, 0.812], ["N", "4e", 0.1955, 0.6829, 0.0094], ["N", "4e", 0.4818, 0.594, 0.7569], ["H", "4e", 0.363, 0.1418, 0.5228], ["H", "4e", 0.3895, 0.2195, 0.894]]}}, "values": {"formation_energy_eV_per_atom": -0.267, "energy_above_hull_meV_per_atom": 213, "cohesive_energy_eV_per_atom": 4.78, "band_gap_eV": 2.41, "gap_is_direct": false, "least_direct_gap_eV": 2.49, "density_g_per_cm3": 2.92, "volume_Å3_per_atom": 14.61, "magnetic_order": "none", "dimensions_of_bonding": 3, "is_polar": false, "nearest_neighbours_Å": {"O–H": 0.97, "C–N": 1.17, "Cu–C": 1.86, "Rb–O": 2.89}, "neighbours": {"Rb": "2 O at 2.89 and 2.90 Å (75° apart), 4 N at 3.23 to 3.30 Å and 4 C at 3.26 to 3.37 Å [1 more N at 3.46 Å]", "Cu1": "2 C at 1.86 and 2.41 Å, 2 N at 1.91 and 1.94 Å and 1 Cu at 2.59 Å [CuC₂N₂ tetrahedron, uneven bonds, angles 93 to 125°]", "Cu2": "2 C at 1.86 and 1.87 Å and 1 N at 1.93 Å [CuC₂N trigonal plane]", "C1": "1 N at 1.17 Å, 2 Cu at 1.86 and 2.41 Å and 2 Rb at 3.30 and 3.37 Å", "C2": "1 N at 1.17 Å, 1 Cu at 1.87 Å (N–C–Cu 173°) and 2 Rb at 3.26 and 3.28 Å", "C3": "1 N at 1.17 Å and 1 Cu at 1.86 Å (N–C–Cu 178°)", "O": "2 H at 0.97 Å (103° apart) and 2 Rb at 2.89 and 2.90 Å (Rb–O–Rb 112°)", "N1 and N2": "1 C at 1.17 Å, 1 Cu at 1.91 to 1.94 Å (C–N–Cu 158 to 178°) and 2 Rb at 3.23 to 3.30 Å", "N3": "1 C at 1.17 Å and 1 Cu at 1.93 Å (C–N–Cu 172°)", "H1": "1 O at 0.97 Å, facing 1 N at 2.26 Å (O–H···N 146°)", "H2": "1 O at 0.97 Å, facing 1 N at 2.12 Å (O–H···N 176°)"}, "shortest_distances_of_other_pairs_Å": {"Rb–Cu": 3.74}, "lowest_mixture_of_other_formulas": [{"formula": "C3H6N6", "space_group": "P2_1/c", "share_of_atoms": 0.417, "formation_energy_eV_per_atom": -0.23}, {"formula": "RbCON", "space_group": "R-3c", "share_of_atoms": 0.333, "formation_energy_eV_per_atom": -1.151, "structure_is_from": "our own calculations"}, {"formula": "Cu", "share_of_atoms": 0.167}, {"formula": "C", "share_of_atoms": 0.083}], "energy_above_that_mixture_meV_per_atom": 213}, "measured": ["Measured at an unlisted temperature: a = 12.021 Å, b = 8.396 Å, c = 7.483 Å and β = 95.85° (Pretsch et al., Zeitschrift für anorganische und allgemeine Chemie 630, 353, 2004; COD 1542074). The relaxed volume is 6.7% smaller. In the measured cell, the relaxed fractional coordinates put every atom within 0.20 Å of its measured place.", "Measured: volume 15.65 Å³/atom (diffraction)."], "notes_on_the_results": {"notes": ["DFT reaches this structure both by itself and after a learned potential has taken the relaxation's first steps. No distortion of lower symmetry was looked for, except any that an order of spins or orbitals brings, so the crystal may be unstable against one.", "Its volume ends 7% smaller and its cell's c ends 7% shorter than in the measured structure from which it began.", "The formation energy is relative to bcc Rb, fcc Cu, graphite, O₂ molecules, N₂ molecules and H₂ molecules.", "The relaxed crystal is itself among the listed phases, one from the Materials Project, and the Materials Project or the COD lists a sample in its space group.", "No moments survive from a start with parallel spins.", "The band gap is indirect, from a point near k = (0, 0.26, 0) to the zone-boundary point k = (0.5, 0, 0). The least direct gap lies at a point near k = (0, 0.12, 0). Here k is in the reciprocal axes of the conventional cell."]}, "run_times": {"relaxation_and_ground_state": ["The learned potential PET-MAD, first guess at the structure, which DFT may not use (48 atoms): 20 s on 4 vCPUs (AMD EPYC).", "r²SCAN+rVV10 single point, 3 runs (48 atoms): from 10 s to 28 s (both of those: 12 k-points, spin-polarised) on 16 vCPUs, summing to 64 s.", "r²SCAN+rVV10 relaxation, 4 runs (48 atoms): from 16 s (18 k-points, 7 steps) to 34 s (12 k-points, 8 steps) on 16 vCPUs, summing to 95 s.", "r²SCAN+rVV10 single point with band energies, 3 runs (48 atoms, 18 k-points): from 16 s (bands at 27 k-points) to 26 s (bands at 46 k-points) on 16 vCPUs (AMD EPYC), summing to 62 s.", "Together these used 60 vCPU-minutes."]}}